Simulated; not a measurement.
{"formula": "AgSbS3", "space_group": "R-3", "property": "effective masses", "method": {"name": "r²SCAN+rVV10 without spin–orbit coupling or phonons, as the bare bands' conductivity masses, averaged over each edge's carriers at 300 K", "program": "The DFT code and BoltzTraP2 26.3.1"}, "notes": ["A carrier's mass is the harmonic mean over directions.", "The distance to the next band is the least at one k-point, among the states within 0.1 eV of the edge.", "Coordinates of k are in the reciprocal axes of the conventional cell.", "The remaining notes are on the crystal's structure and ground state.", "r²SCAN+rVV10 puts Cu's and Ag's filled d levels too high, so such a compound's gap is typically 0.6 to 1.1 eV too narrow, and can close."], "caution": "Some of these results are doubtful; see the notes after them.", "structure": {"cell": {"a": 6.477, "c": 18.053}, "sites": [["Ag", "6c", 0, 0, 0.0841], ["Sb", "6c", 0, 0, 0.3351], ["S", "18f", 0.0049, 0.3783, 0.9164]], "relaxed_in": "r²SCAN+rVV10", "starting_structure": "a calculated one from the Alexandria database"}, "values": {"electron_mass_mₑ": 0.16, "electron_masses_by_direction_mₑ": {"in the ab plane": 0.13, "along c": 0.28}, "electron_density_of_states_mass_mₑ": 0.15, "effective_density_of_conduction_states_at_300_K_per_cm3": 1.5e+18, "conduction_bottom_at": "Γ", "distance_to_the_next_conduction_band_eV": 0.57, "hole_mass_mₑ": 0.84, "hole_masses_by_direction_mₑ": {"in the ab plane": 0.58, "along c": 6.6}, "hole_density_of_states_mass_mₑ": 3.7, "effective_density_of_valence_states_at_300_K_per_cm3": 1.8e+20, "valence_top_at": "near k = (0.07, −0.03, 0.65)", "distance_to_the_next_valence_band_eV": 0.0}, "ground_state": {"method": "r²SCAN+rVV10", "program": "dft", "energy_above_hull_meV_per_atom": 37, "magnetic_order": "none"}, "notes_on_the_results": {"notes": ["The gap of these bands, 0.50 eV, is well under HSE06's with spin–orbit coupling, 0.98, so a light band's mass is probably too light."], "on_the_method": {"known_error": "These bands' gap is far from HSE06's, which our tests don't cover, and a light band's mass can then be off by a factor of two or more."}}, "run_times": {"this_property": ["r²SCAN+rVV10 single point with band energies, 5 runs (10 atoms, 100 k-points): from 5 s (bands at 56 k-points) to 15 s (bands at 277 k-points) on 16 vCPUs (AMD EPYC), summing to 52 s.", "r²SCAN+rVV10 single point with band energies, 2 runs (10 atoms, 100 k-points): 6 s (bands at 1 k-point) and 13 s (bands at 28 k-points) on 4 vCPUs (AMD EPYC).", "BoltzTraP2, band interpolation and Boltzmann transport (10 atoms, 5 bands, 584 irreducible k-points): 30 s on 4 vCPUs (AMD EPYC).", "Together these used 17 vCPU-minutes."]}}